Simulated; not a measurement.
{"formula": "Ba3Cu4Ga2", "space_group": "C2/m", "property": "relaxed structure and formation energy", "method": {"name": "r²SCAN", "program": "dft", "known_error": "On alloys and other crystals with few anions or none in our tests, it missed measured formation enthalpies by 0.05 eV per atom and volumes by 1.5% on average. Its competing phases and elements may have used any of our builds. Put on one zero, their energies agreed within 0.13 meV per atom in nine of ten, but about one magnetic run in fifty ended in another state."}, "notes": ["A learned potential took the relaxation's first steps, and DFT finished it. No distortion of lower symmetry was looked for, except any that an order of spins or orbitals brings, so the crystal may be unstable against one.", "The hull is built from a list of measured and predicted phases of these elements, in the same method. Most of those were relaxed by a learned potential and then loosely by DFT, which in a few left the potential's cell as it was.", "In our tests the cohesive energies of 22 transition metals missed by 0.4 eV per atom on average, and a compound carries its elements' errors in proportion.", "The states at the Fermi level are averaged over about 0.1 eV.", "A label such as Ba1 counts that element's sites, in the structure's order.", "The formation energy is relative to bcc Ba, fcc Cu and α-Ga.", "Our list of phases has no other structure of this formula, so none was compared."], "values": {"formation_energy_eV_per_atom": -0.199, "energy_above_hull_meV_per_atom": 39, "cohesive_energy_eV_per_atom": 3.24, "band_gap_eV": 0.0, "states_at_fermi_level_per_eV_per_atom": 0.6, "unenhanced_sommerfeld_coefficient_mJ_per_K2_per_mol_of_atoms": 1.42, "density_g_per_cm3": 5.84, "volume_Å3_per_atom": 25.45, "magnetic_order": "none", "dimensions_of_bonding": 3, "is_polar": false, "nearest_neighbours_Å": {"Cu–Ga": 2.43, "Cu–Cu": 2.48, "Ba–Cu": 3.19}, "neighbours": {"Ba1": "8 Cu (2 at 3.19, 2 at 3.42 and 4 at 3.50 Å), 6 Ga (2 at 3.74 and 4 at 3.87 Å) and 6 Ba (4 at 4.21 and 2 at 4.32 Å)", "Ba2": "6 Cu at 3.29 to 3.57 Å, 7 Ba (1 at 3.60 and 6 at 4.10 to 4.32 Å) and 4 Ga (1 at 3.64, 1 at 3.69 and 2 at 3.74 Å)", "Cu1": "2 Ga at 2.43 Å, 1 Cu at 2.48 Å and 6 Ba at 3.29 to 3.53 Å", "Cu2": "3 Cu (1 at 2.48 and 2 at 2.52 Å), 3 Ga (1 at 2.51 and 2 at 2.57 Å) and 4 Ba (1 at 3.19, 2 at 3.50 and 1 at 3.57 Å)", "Ga": "5 Cu (2 at 2.43, 1 at 2.51 and 2 at 2.57 Å) and 7 Ba at 3.64 to 3.87 Å"}, "lowest_mixture_of_other_formulas": [{"formula": "BaCuGa", "space_group": "P2_13", "share_of_atoms": 0.667, "formation_energy_eV_per_atom": -0.341, "structure_is_from": "Alexandria"}, {"formula": "BaCu3", "space_group": "R-3m", "share_of_atoms": 0.222, "formation_energy_eV_per_atom": -0.028, "structure_is_from": "Alexandria"}, {"formula": "BaCu", "space_group": "P6_3/mmc", "share_of_atoms": 0.111, "formation_energy_eV_per_atom": -0.039, "structure_is_from": "the Materials Project"}], "energy_above_that_mixture_meV_per_atom": 39}, "structure": {"cell": {"a": 11.619, "b": 4.317, "c": 9.284, "beta": 100.36}, "sites": [["Ba", "2a", 0, 0, 0], ["Ba", "4i", 0.3881, 0, 0.6109], ["Cu", "4i", 0.1244, 0, 0.6925], ["Cu", "4i", 0.2594, 0, 0.9326], ["Ga", "4i", 0.3069, 0, 0.2077]], "relaxed_in": "r²SCAN", "before_relaxation": {"source": "a calculated one from the Alexandria database", "space_group": "C2/m", "cell": {"a": 11.687, "b": 4.406, "c": 9.221, "beta": 101.26}, "sites": [["Ba", "2a", 0, 0, 0], ["Ba", "4i", 0.3854, 0, 0.6128], ["Cu", "4i", 0.1162, 0, 0.6812], ["Cu", "4i", 0.2589, 0, 0.929], ["Ga", "4i", 0.313, 0, 0.2104]]}}, "notes_on_the_results": {"notes": ["The relaxed crystal is itself among the listed phases, one from Alexandria.", "No lower state came from starting with parallel spins."]}, "run_times": {"relaxation_and_ground_state": ["The learned potential PET-MAD, first guess at the structure, which DFT may not use (9 atoms): 16 s on 4 vCPUs (AMD EPYC).", "r²SCAN single point, 2 runs (9 atoms): 13 s (162 k-points, light settings) and 30 s (48 k-points, spin-polarised) on 4 vCPUs (AMD EPYC).", "r²SCAN single point, 3 runs (9 atoms): from 12 s (162 k-points, spin-polarised, light settings) to 13 s (432 k-points) on 16 vCPUs (AMD EPYC), summing to 38 s.", "r²SCAN relaxation, 2 runs (9 atoms): 17 s (200 k-points, 6 steps) and 24 s (432 k-points, 4 steps) on 16 vCPUs (AMD EPYC).", "r²SCAN single point with band energies (9 atoms, 200 k-points, bands at 283 k-points): 23 s on 16 vCPUs (AMD EPYC).", "Together these used 31 vCPU-minutes."]}}